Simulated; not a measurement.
{"film": "amorphous InGaZnO₄ (cooled at 3 K/ps)", "defect": "an oxygen vacancy", "method": "Plane-wave PAW DFT in VASP 6.6.1, with the potentials In_d, Ga_d_GW, Zn, O and H, at 450 eV, in a periodic amorphous cell of about 72 metal atoms, made self-consistent at the one k-point (¼, ¼, ¼). Each run begins with a rough one in PBEsol, which in a charged cell gives a BRMIX warning, as it starts from neutral atoms. Every run is a single point at a structure that r²SCAN relaxed in our DFT code, in a cell that a learned potential had quenched. A defect's structure is a minimum from a search about one site. It needn't be the lowest there, nor its charge the stable one. The cell has one defect for about 100 O, and a uniform background cancels any charge. Its O are matched to the perfect film's by the least movement, which also names any vacant site, and a distance from the defect is from the nearest of that site and its H. The O K edge is the absorption of X-rays by one O's 1s electron, in the dipole approximation, as the mean of three polarisations. The cell is made self-consistent, without spin, with a whole 1s electron or half of one taken from that O and from the cell, in the meta-GGA r²SCAN or LAK. With that density held, the empty levels are found at four special k-points. A line's energy is its level, plus the cost in total energy of the whole hole in the same functional, plus one constant for each method, which puts crystalline ZnO's highest peak at 537.6 eV, the median of seven published spectra, which span 1.1 eV. Lines are Gaussians, 1 eV wide at half height, and there are no vibrations or excitations of a second electron. Everything is for 528 to 548 eV. The edge is where the cross-section first reaches 0.25 Mb, the mean energy is weighted by it, and a peak is a maximum that stands out by 3% of the highest. An initial-state shift is the depth of r²SCAN's 1s level with no hole, less the mean in the perfect cell. For that, the levels of the half of the atoms that lie furthest from the defect are aligned with the perfect cell's. The O is the hydroxyl's, or at a vacancy the one within 4 Å whose level the vacancy changes most, up or down. It's compared with the O at the same site of the perfect film. A film's spectrum would be the mean over all its O. The initial-state shifts aren't corrected for the charged defect's periodic images or background. In, Ga and Zn count as bonded to O within 2.65, 2.35 and 2.5 Å, and to H within 2.45, 2.2 and 2.25, and H to O within 1.3.", "film's_making": "The film is modelled by 8 cubic, periodic and stoichiometric cells of 168 atoms, with no surface and no hydrogen of their own. A learned potential cooled each from a melt, at 3 K/ps from 1,900 to 700 K, at no pressure. r²SCAN relaxed the cells to zero pressure, though a cube keeps a shear stress of about 1 GPa, and aged them: it put a vacancy (neutral, and +2) or a proton at each O, or a hydride beside each metal atom, relaxed, undid that and relaxed again, and kept any form that was over 0.04 eV lower with no O–O or metal–metal bond. A wider search can still find lower ones. A sputtered or ALD film isn't made so, and its structure may differ.", "known_errors": "At three sites in r²SCAN with a whole hole, a 3×3×3 mesh in place of the four k-points changed the cross-section by 1% on average, and moved the edge and peaks by at most 0.1 eV, though a faint peak can come or go. No larger cell was tried, and no second code has repeated a spectrum.", "lab_check": "Six measured peaks of crystalline β-Ga₂O₃, In₂O₃ and Mg(OH)₂ were compared with our nearest ones. On the scale that we had fixed beforehand, from the highest peaks of ZnO and MgO, r²SCAN's with a whole hole were 1.0 eV off on average, or 30% of the peaks' spacing, which misses our bar of 15%. That matched different peaks of MgO, so after seeing the spectra we set the scale here on ZnO alone. On it the miss is 0.5 eV (15%) with a whole hole in either functional, which is no fresh test. Half a hole does as well on the oxides, but gives no separate first peak in the hydroxide. The heights weren't checked, and we found no measured spectrum of a film like these or of a defect.", "series": "O K edges: oxygen vacancies in amorphous InGaZnO₄ (cooled at 3 K/ps)", "cell": {"name": "cell 3, site 111", "atoms_with_no_defect": "In24 Ga24 Zn24 O96", "side_Å": 12.85, "film's_density_g/cm³": 5.88}, "charge": "+2", "metals_about_the_vacant_site_in_the_perfect_film": "InGaZn2", "atoms_within_4_Å_of_the_defect_or_described_below,_by_their_numbers_in_this_cell,_xyz_in_Å": "the vacant site: 0.00 0.00 0.00; Zn 63: 1.37 -0.55 1.00; Zn 55: -0.28 -1.17 -1.35; O 135: -1.08 0.57 -1.80; O 152: -0.17 -0.37 2.26; O 104: 1.35 -1.97 -0.41; O 97: 2.45 0.45 -0.24; Ga 26: 0.03 2.14 -1.65; O 76: -1.71 -2.08 -0.44; In 10: -1.23 -2.23 1.57; Zn 53: -0.10 1.59 2.59; Ga 35: -2.81 1.00 -0.96; O 109: -2.98 0.93 0.90; Ga 33: 2.43 2.11 0.48; O 80: 1.22 3.01 -0.53; O 162: -1.41 2.90 -0.75; O 106: 1.86 1.89 2.22; O 75: 1.30 0.90 -3.29; O 83: 2.42 -1.29 2.46; O 134: 0.07 -2.10 -3.02; In 4: 3.57 -1.13 -0.92; O 131: -1.08 3.16 2.08; Zn 48: 1.65 -3.46 0.98", "about_this_form": ["The film doesn't go back once this defect is undone, so its changes include a lasting rearrangement."], "O": "atom 152", "is": "the most changed O within 4 Å", "neighbours_(and_how_many_O_each_metal_has)": "Zn at 1.99 Å (4 O), Zn at 2.00 Å (4 O), Ga at 2.06 Å (5 O), In at 2.25 Å (5 O)", "from_the_defect_Å": 2.3, "in_the_perfect_film": "Zn at 1.88 Å (4 O), Ga at 1.91 Å (5 O), In at 2.09 Å (6 O)", "moved_from_there_Å": 0.85, "initial-state_shift_in_r²SCAN_eV": 0.72, "of_which_the_change_from_the_perfect_film_eV": 1.01, "absorption_in_the_perfect_film": {"cross-section_in_Mb_at_every_0.5_eV_from_528_eV": {"r²SCAN, whole hole": "0.00 0.00 0.00 0.00 0.00 0.02 0.06 0.16 0.28 0.41 0.62 0.81 0.89 0.80 0.72 0.77 0.95 1.08 0.95 0.79 0.70 0.67 0.62 0.55 0.55 0.55 0.52 0.48 0.44 0.39 0.34 0.34 0.35 0.34 0.31 0.29 0.32 0.36 0.38 0.38 0.40", "r²SCAN, half a hole": "0.00 0.00 0.00 0.00 0.01 0.04 0.11 0.19 0.27 0.41 0.56 0.70 0.80 0.84 0.81 0.79 0.87 1.01 1.04 1.00 0.99 0.99 0.86 0.75 0.71 0.74 0.71 0.65 0.56 0.48 0.44 0.44 0.42 0.38 0.34 0.35 0.38 0.41 0.42 0.43 0.45", "LAK, whole hole": "0.00 0.00 0.00 0.00 0.00 0.02 0.06 0.16 0.28 0.43 0.67 0.86 0.86 0.73 0.68 0.81 0.98 0.99 0.84 0.73 0.68 0.66 0.60 0.53 0.52 0.52 0.52 0.49 0.45 0.39 0.34 0.33 0.33 0.33 0.30 0.28 0.32 0.36 0.37 0.37 0.40"}, "peaks_in_eV_(and_Mb)": {"r²SCAN, whole hole": "534.0 (0.89), 536.5 (1.08)", "r²SCAN, half a hole": "534.5 (0.84), 536.8 (1.05)", "LAK, whole hole": "533.7 (0.88), 536.2 (1.02)"}, "edge_eV": {"r²SCAN, whole hole": 531.87, "r²SCAN, half a hole": 531.88, "LAK, whole hole": 531.86}, "mean_energy_eV": {"r²SCAN, whole hole": 538.57, "r²SCAN, half a hole": 538.87, "LAK, whole hole": 538.53}}, "absorption_with_the_defect": {"cross-section_in_Mb_at_every_0.5_eV_from_528_eV": {"r²SCAN, whole hole": "0.00 0.00 0.00 0.00 0.00 0.01 0.06 0.15 0.34 0.62 0.93 1.13 1.05 0.85 0.75 0.84 0.96 0.93 0.79 0.66 0.59 0.55 0.49 0.46 0.47 0.50 0.49 0.41 0.39 0.38 0.38 0.41 0.40 0.37 0.36 0.38 0.35 0.33 0.37 0.43 0.42", "r²SCAN, half a hole": "0.00 0.00 0.00 0.00 0.00 0.03 0.10 0.22 0.35 0.51 0.80 1.10 1.20 1.01 0.83 0.83 1.02 1.12 1.04 0.93 0.89 0.76 0.65 0.60 0.62 0.63 0.55 0.49 0.47 0.48 0.51 0.49 0.45 0.43 0.44 0.43 0.39 0.42 0.48 0.49 0.45", "LAK, whole hole": "0.00 0.00 0.00 0.00 0.00 0.02 0.07 0.17 0.43 0.77 1.01 1.06 0.88 0.74 0.75 0.90 0.95 0.86 0.71 0.61 0.55 0.52 0.48 0.46 0.47 0.50 0.47 0.39 0.37 0.36 0.36 0.38 0.38 0.37 0.37 0.37 0.34 0.33 0.38 0.43 0.41"}, "peaks_in_eV_(and_Mb)": {"r²SCAN, whole hole": "533.6 (1.14), 536.2 (0.97), 540.6 (0.51)", "r²SCAN, half a hole": "533.9 (1.20), 536.5 (1.12), 540.3 (0.64), 547.3 (0.49)", "LAK, whole hole": "533.3 (1.08), 535.9 (0.96), 540.6 (0.50)"}, "edge_eV": {"r²SCAN, whole hole": 531.81, "r²SCAN, half a hole": 531.61, "LAK, whole hole": 531.69}, "mean_energy_eV": {"r²SCAN, whole hole": 538.37, "r²SCAN, half a hole": 538.59, "LAK, whole hole": 538.29}}, "change_from_the_perfect_film_eV": {"edge": {"r²SCAN, whole hole": -0.05, "r²SCAN, half a hole": -0.27, "LAK, whole hole": -0.17}, "mean energy": {"r²SCAN, whole hole": -0.2, "r²SCAN, half a hole": -0.28, "LAK, whole hole": -0.24}}, "run_times": ["r²SCAN ground state, with core levels and field gradients, in VASP, 2 runs (167 to 168 atoms): 847 to 868 s each on 16 vCPUs (AMD EPYC, Intel Xeon).", "r²SCAN single point with a core hole, and its absorption at that density, in VASP, 2 runs (167 to 168 atoms): 1,822 to 2,169 s each on 16 vCPUs (AMD EPYC).", "r²SCAN single point with half a core hole, and its absorption at that density, in VASP, 2 runs (167 to 168 atoms): 2,012 to 3,210 s each on 16 vCPUs (AMD EPYC).", "LAK single point with a core hole, and its absorption at that density, in VASP, 2 runs (167 to 168 atoms): 1,691 to 2,384 s each on 16 vCPUs (AMD EPYC, Intel Xeon).", "LAK ground state, with core levels and field gradients, in VASP, 2 runs (167 to 168 atoms): 971 to 1,039 s each on 16 vCPUs (AMD EPYC)."]}